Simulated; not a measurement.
{"formula": "KSrF4", "space_group": "I4_1/amd", "property": "electric field gradients and quadrupole couplings", "method": {"name": "r²SCAN", "program": "dft", "known_error": "In our tests on 74 crystals, none a known magnet or with a U, 83 quadrupole couplings lay typically 10% from the measured ones, but small ones can be far off, and in four salts with nearly degenerate d orbitals Fe's Mössbauer splittings were mostly 1.6 to 3 times too large."}, "notes": ["The gradients are for atoms at rest. Vzz is the tensor's principal value of largest size. A coupling is the size of eQVzz/h, for the isotope's tabulated quadrupole moment Q (Stone, IAEA, INDC(NDS)-0833, 2021).", "The gradients are those of the magnetic state, whose order, uneven filling of the orbitals or slight distortion can give a site a gradient or an asymmetry that the structure's symmetry forbids. Where it makes a site's atoms differ, the largest is given. An NQR line leaves out the hyperfine field of that order, which would split it.", "The remaining notes are on the crystal's structure and ground state.", "r²SCAN can give a metal moments that are too large, or that the real one lacks, and can choose the wrong order."], "caution": "Some of these results are doubtful; see the notes after them.", "structure": {"origin_choice": 2, "cell": {"a": 6.369, "c": 10.152}, "sites": [["K", "4a", 0, 0.75, 0.125], ["Sr", "4b", 0, 0.25, 0.375], ["F", "16f", 0.2732, 0, 0]], "relaxed_in": "r²SCAN", "starting_structure": "a calculated one from the Alexandria database"}, "values": {"sites": {"K": {"Vzz_1e21_V_per_m2": 2.11, "asymmetry": 0.0, "Vzz_axis": "along c", "isotope": "39K", "quadrupole_coupling_size_MHz": 3.08, "highest_NQR_line_MHz": 1.54}, "Sr": {"Vzz_1e21_V_per_m2": 4.96, "asymmetry": 0.0, "isotope": "87Sr", "quadrupole_coupling_size_MHz": 36.6, "highest_NQR_line_MHz": 6.09}, "F": {"Vzz_1e21_V_per_m2": 12.0, "asymmetry": 0.05}}}, "ground_state": {"method": "r²SCAN", "program": "dft", "energy_above_hull_meV_per_atom": 96, "magnetic_order": "ferromagnetic", "kind_of_order_is_decided_in_this_method": false}, "notes_on_the_results": {"notes": ["At Sr and F, a coarser mesh of k-points may change the gradient by up to a quarter, or by 0.04 × 10²¹ V/m² where it is small.", "The remaining notes are on the crystal's structure and ground state.", "The magnetic order is undecided, since the lowest states are too close to rank with confidence.", "The crystal's carriers and moments are those of holes in its anions' p bands. A functional without exact exchange spreads such holes too far, and so can a hybrid on the same symmetric structure. A real crystal would probably trap them, on single anions or in bonds between two, and not be a magnetic metal."]}, "run_times": {"this_property": ["r²SCAN single point with electric field gradients, 2 runs (12 atoms, spin-polarised): 9 s (432 k-points) and 19 s (10×10×10 k-mesh) on 16 vCPUs."]}}